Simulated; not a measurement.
{"formula": "SrPd2Si2", "space_group": "I4/mmm", "property": "vacancy", "of": {"defect": "Pd vacancy", "charge": 0}, "method": {"name": "r²SCAN supercell, relaxed in a fixed cell", "program": "dft", "known_error": "In 25 pure metals the vacancy's energy was 0.3 eV from the measured one on average and up to 1.1 eV off; no alloy or metallic compound was checked, and of magnetic compounds only two oxides, whose O vacancies were 0.3 and 0.9 eV too high."}, "notes": ["It is in a supercell of 50 atoms that repeats every 9.6 Å.", "In the compound the chemical potential of Pd is at most its element's, and wherever it is lower, the vacancy costs less by as much."], "values": {"formation_energy_with_its_atom_put_in_its_element_eV": 2.13, "the_same_with_no_atom_moved_eV": 2.21, "element_as": "fcc Pd (space group Fm-3m, ferromagnetic in r²SCAN, unlike the real metal; the moments lower that metal by about 10 meV per Pd atom)", "change_of_net_moment_muB": 0.0}, "structure": {"cell": {"a": 4.313, "c": 9.949}, "sites": [["Sr", "2a", 0, 0, 0], ["Pd", "4d", 0, 0.5, 0.25], ["Si", "4e", 0, 0, 0.3733]], "relaxed_in": "r²SCAN", "starting_structure": "a calculated one from the Materials Project"}, "ground_state": {"method": "r²SCAN", "program": "dft", "energy_above_hull_meV_per_atom": 0, "magnetic_order": "none"}, "notes_on_the_results": {"notes": ["Relaxing moves the nearest atoms: 4 Si by 0.04 Å outwards.", "A learned potential (PET-OMat) gave DFT its first guess, and found no other low minimum by pushing the atoms around this vacancy."]}, "run_times": {"this_property": ["The learned potential PET-OMat, relaxations of a supercell with a vacancy (49 atoms, 1 defect position): 18 s on 16 vCPUs (Intel Xeon).", "r²SCAN relaxation in a fixed cell, 2 runs (18 k-points, 4 steps): 21 s (49 atoms) and 70 s (50 atoms) on 16 vCPUs.", "r²SCAN single point, 5 runs: from 11 s (5 atoms, 1,500 k-points) to 2.3 min (49 atoms, 18 k-points, spin-polarised) on 16 vCPUs, summing to 5.4 min.", "r²SCAN single point (5 atoms, 180 k-points): 14 s on 4 vCPUs (Intel Xeon).", "Together these used 1.9 vCPU-hours.", "Its runs, timed or not, include those on the perfect crystal, but not any shared ones behind its element's energy."]}}